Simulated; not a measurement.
{"formula": "Y3InB", "space_group": "Pm-3m", "property": "optical response and colour of a metal", "method": {"name": "r²SCAN", "program": "dft", "known_error": "In our tests on 21 metals, its reflectance near 633 nm missed the measured one by 4 percentage points in the median, but by 19 to 28 in copper, TiN and AuAl₂, and in an earlier test by 38 in VN."}, "notes": ["The spectrum is that of independent particles, without local fields or spin–orbit coupling. The free electrons' damping isn't calculated, but taken as 0.1 eV. The transitions between bands are smeared by 0.1 eV, and their lifetimes, which would smooth peaks and dips, are left out.", "A reflectance is a flat surface's at normal incidence, and the colour is that of its mirror reflection in daylight. They and ε are means over polarisations. The film is free-standing and has that mean ε, and the sunlight is AM1.5G. The sphere is far smaller than the wavelength, and a value for a range is a mean over photon energy. The dip is the lowest clear local minimum from 390 to 750 nm, and its place is only rough.", "The lowest plasmon is taken as the first energy at which ε₁ rises through zero with an ε₂ under 2, or under 5 if that zero is sharp. The strongest peak of energy loss can lie far higher. Over 8 eV ε₁ often grazes zero, so the plasmon can be many eV wide, and another zero could have counted. Its energy hasn't been tested against measurement."], "structure": {"cell": {"a": 5.049}, "sites": [["Y", "3c", 0, 0.5, 0.5], ["In", "1a", 0, 0, 0], ["B", "1b", 0.5, 0.5, 0.5]], "relaxed_in": "r²SCAN", "starting_structure": "a calculated one from the Alexandria database"}, "values": {"unscreened_plasma_energy_of_free_electrons_eV": 2.9, "lowest_plasmon_eV": 12.99, "interband_onset_eV": null, "reflectance_percent": {"450 nm": 55, "550 nm": 34, "633 nm": 37, "650 nm": 38}, "permittivity_at_633_nm": {"ε1": 3.5, "ε2": 9.9}, "dip_in_reflectance": {"wavelength_nm": 560, "reflectance_percent": 34}, "interband_ε2": {"0.5 eV": 29, "0.75 eV": 18, "1 eV": 21, "1.25 eV": 16, "1.5 eV": 15, "2 eV": 9.6, "3 eV": 14, "5 eV": 6.4}, "colour_CIELAB": {"L*": 67, "a*": 8, "b*": -18, "C*": 20}, "sunlight_absorbed_by_an_opaque_piece_percent": 53, "daylight_through_a_10_nm_film_percent": 40, "absorption_of_a_small_sphere_in_water_um2_per_um3": {"400 to 700 nm": 14, "700 to 1350 nm": 8.3}, "mean_interband_ε2_from_800_to_2500_nm": 19}, "ground_state": {"method": "r²SCAN", "program": "dft", "energy_above_hull_meV_per_atom": 83, "magnetic_order": "none"}, "notes_on_the_results": {"notes": ["The mean ε₁ first rises through zero at 0.83 eV, but with an ε₂ of 20 that is too damped to count as a plasmon. The lowest zero that is sharp, or has little loss, is the plasmon at 12.99 eV.", "Up to 8 eV, the mean ε₂ of the transitions between bands has local peaks of 24 at 2.7 eV, 10 at 4.1 eV and 5.4 at 6.4 eV. It is already over 1 at 0.3 eV, the lowest energy that is looked at, so no onset is given. A clear window, in which it stays under 1 just above the plasmon, is looked for only where the plasmon lies under 5 eV.", "Between 0.5 and 5 eV, a small sphere of it in water absorbs with its most prominent peak at 3.72 eV, where its cross-section for each volume is 64 μm² per μm³ and ε is −2.4 + 6.1i. By 5 eV that cross-section has risen further, to 80. The sphere's plasmon needs ε₁ near −3.5 and a small ε₂."]}, "run_times": {"this_property": ["r²SCAN single point with independent-particle optics (5 atoms, 500 k-points, 77 bands, k·p interpolation between the k-points): 43 s on 4 vCPUs (Intel Xeon)."]}}